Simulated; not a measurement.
{"formula": "GeIrSe", "space_group": "P2_1", "property": "point defect", "of": {"defect": "As on Se's site", "site": ["Se", "2a", 0.1539, 0.7529, 0.6243]}, "method": {"name": "r²SCAN supercell at one k-point, searched from several starting structures in PBEsol, corrected for its size, and set against HSE06's band edges", "program": "VASP 6.6.1, with our DFT code for the band edges and the permittivity, and pydefect 0.10.1 for the correction", "known_error": "Twenty-four acceptors' levels were 0.26 eV from measured ones on average, and mostly too deep; formation energies were 0.5 eV off for Schottky and Frenkel pairs, nearly all in halides, and a like calculation of neutral oxygen vacancies was 0.8 eV off."}, "notes": ["Charges from +1 to −1 were calculated, in a supercell of 72 atoms whose images lie 11.5 Å apart. There, at one mean-value k-point, away from Γ, VASP relaxed nine defect structures with PBEsol, and then, with r²SCAN, the best at each charge that the defect held. A relaxation stops, often at its first step in the second functional, once it is predicted to gain under 4 meV more in the first or 8 meV in the second, and that gain is counted. One that runs out of steps may have up to 50 meV left. The size correction (after Kumagai and Oba) uses a static permittivity of 24 to 25 by axis. Of two sites it is on the one that is lowest at a charge of −1, by 0.16 eV in PBEsol. Its other charges were started only there, and on another site its levels may differ.", "This method can miss carriers that trap themselves on low-spin Co in its oxides, so it may miss one on Ir here, and a shallow level may in truth be deep.", "Only the nearest neighbours are listed, so longer bonds may be left out.", "The remaining notes are on the crystal's structure and ground state.", "With spin–orbit coupling a gap in r²SCAN is usually too narrow, so it needn't be nearer the real one than the gap without."], "structure": {"cell": {"a": 6.167, "b": 6.13, "c": 6.267, "beta": 113.92}, "sites": [["Ge", "2a", 0.1481, 0, 0.1285], ["Ge", "2a", 0.345, 0.494, 0.4279], ["Ir", "2a", 0.2708, 0.139, 0.5432], ["Ir", "2a", 0.2771, 0.64, 0.0442], ["Se", "2a", 0.1539, 0.7529, 0.6243], ["Se", "2a", 0.3368, 0.2591, 0.9382]], "relaxed_in": "r²SCAN", "starting_structure": "a calculated one from the Alexandria database"}, "values": {"host_band_gap_eV": 1.35, "stable_charges": [0, -1], "transition_levels": [{"charges": "0/-1", "above_valence_band_eV": 0.01, "below_conduction_band_eV": 1.34, "kind": "shallow acceptor"}], "formation_energy_with_fermi_level_at_valence_band_top_eV": {"0": 1.26, "-1": 1.27}, "formation_energy_with_fermi_level_in_mid_gap_eV": 0.59, "growth_for_these_energies": {"favours_the_defect": "most", "chemical_potentials_from_elements_at_0_K_eV": {"As": -1.13, "Se": -0.72}, "in_equilibrium_with": ["elemental Ir", "solid Ge₃Ir₂Se₃ from the Materials Project", "solid IrGe from the Materials Project", "solid IrAsSe from OQMD"]}}, "ground_state": {"method": "r²SCAN", "program": "our DFT code", "energy_above_hull_meV_per_atom": 43, "magnetic_order": "none"}, "notes_on_the_results": {"notes": ["Aligned by the mean electrostatic potential, HSE06's valence-band top lies 0.24 eV below r²SCAN's, and its conduction-band bottom 0.16 eV above r²SCAN's, whose gap is 0.96 eV with the supercell's settings. These values leave out spin–orbit coupling, which narrows the ground state's gap by 0.14 eV. Unless it is said below, a deep level stays put while those edges move, so its depth changes by that edge's shift.", "The level (0/−1) is shallow: no deeper state of its hole was found by a search that began in PBEsol, and a hydrogen-like model with a calculated band mass of 0.63 free-electron masses binds it by roughly 0.015 eV.", "At a charge of −1, it has 3 Ir at 2.49 to 2.56 Å and 1 Ge at 2.51 Å, where Se had 3 Ir at 2.49 to 2.58 Å and 1 Ge at 2.57 Å.", "These energies put the crystal 2 meV per atom above its competing phases of other formulas, which is within the functional's error, so it is taken as level with them, which narrows the chemical potentials' range or fixes them.", "With the Fermi level less than 0.08 eV below the conduction-band bottom its energy is below zero, so it would form until it had pushed the Fermi level back.", "The remaining notes are on the crystal's structure and ground state.", "The crystal lies 43 meV per atom above another structure of this formula, one built by analogy with a form of IrGeAs, in space group P2_1/c.", "At its size, the gap in r²SCAN is typically 20 to 40% too narrow, by our tests, and can be under half the real one."]}, "run_times": {"this_property": ["Our DFT code, r²SCAN single point (12 atoms, 48 k-points): 11 s on 4 vCPUs (AMD EPYC).", "Our DFT code, HSE06 single point with band energies (12 atoms, 72 k-points, bands at 7 k-points): 3.8 min on 16 vCPUs (AMD EPYC).", "Our DFT code, r²SCAN single point with band energies (12 atoms, 96 k-points, bands at 4 k-points): 20 s on 4 vCPUs (AMD EPYC).", "Our DFT code, r²SCAN DFPT Γ-point phonons, permittivity and Born charges with their ground state (12 atoms, 5×5×5 k-mesh, further k-points of its own for the field's response): 2.1 min on 16 vCPUs (AMD EPYC).", "pydefect, finite-size charge corrections, 8 runs: 2 to 4 s each on 4 vCPUs (AMD EPYC), summing to 23 s.", "Its runs, timed or not, include those on the perfect crystal, and any on an element, but not those behind its hull of competing phases."]}}